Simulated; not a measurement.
{"formula": "Cu2FeScO4", "space_group": "P-3m1", "property": "effective masses", "method": {"name": "r²SCAN+U without spin–orbit coupling or phonons, as the bare bands' conductivity masses, averaged over each edge's carriers at 300 K", "program": "The DFT code and BoltzTraP2 26.3.1"}, "notes": ["A carrier's mass is the harmonic mean over directions.", "The distance to the next band is the least at one k-point, among the states within 0.1 eV of the edge.", "The masses are averaged over magnetic domains.", "The moments are held in their order, which a real crystal may have lost at 300 K. Another order, even of nearly the same energy, can halve or double a heavy mass.", "Values are capped at 50 mₑ. A heavier mass is only rough, and the interpolation's noise can make it far too light.", "The magnetic cell is 4 times as large as the crystal's primitive cell. That folds the bands, so the next band can be the same one, brought from another wavevector.", "These masses can depend strongly on the U, and with the same U two codes differed by a quarter in one of our tests. Real carriers in such a crystal may hop as small polarons, which are left out.", "The remaining notes are on the crystal's structure and ground state.", "r²SCAN binds monovalent Cu in oxides too weakly against divalent Cu and the metal, by about 0.1 eV for each Cu atom in our test against measurement. So it makes Cu₂O unstable against CuO and Cu, though the real one is stable.", "In our tests on oxides, the gap in r²SCAN with a U missed measured ones by 0.5 eV on average, and was about as often too wide as too narrow.", "r²SCAN+U can choose the wrong magnetic order, or give one to a crystal that really has none."], "caution": "Some of these results are doubtful; see the notes after them.", "values": {"electron_mass_mₑ": 19, "electron_masses_by_direction_mₑ": {"in the ab plane": 13, "along c": "over 50"}, "electron_density_of_states_mass_mₑ": 20, "effective_density_of_conduction_states_at_300_K_per_cm3": 2.2e+21, "distance_to_the_next_conduction_band_of_its_spin_eV": 0.0, "hole_mass_mₑ": 3.9, "hole_masses_by_direction_mₑ": {"in the ab plane": 2.7, "along c": 32}, "hole_density_of_states_mass_mₑ": 8.2, "effective_density_of_valence_states_at_300_K_per_cm3": 5.9e+20, "distance_to_the_next_valence_band_of_its_spin_eV": 0.0}, "structure": {"cell": {"a": 3.137, "c": 11.36}, "sites": [["Cu", "2d", "1/3", "2/3", 0.2467], ["Fe", "1a", 0, 0, 0], ["Sc", "1b", 0, 0, 0.5], ["O", "2d", "1/3", "2/3", 0.0865], ["O", "2d", "1/3", "2/3", 0.4075]], "relaxed_in": "r²SCAN+U (U = 2.5 eV on Fe)", "starting_structure": "a calculated one from the Open Quantum Materials Database"}, "ground_state": {"method": "r²SCAN+U", "program": "dft", "energy_above_hull_meV_per_atom": 26, "magnetic_order": "antiferromagnetic"}, "notes_on_the_results": {"notes": ["Electrons: 12.7 mₑ in the ab plane and 1600 along c, with a harmonic mean of 19.0. Their density-of-states mass, with all bands and valleys, is 19.9 mₑ. At the edge's own wavevector, the next band of its spin lies 0.10 eV higher. Among the states within 0.1 eV of the edge, that vertical distance falls to zero.", "The remaining notes are on the crystal's structure and ground state.", "In its magnetic order, a distortion shifts atoms by up to 0.01 Å, which is averaged out in the structure that is given."], "on_the_method": {"known_error": "We have no test on magnets or on bands as narrow as its electrons' and holes', whose masses depend strongly on the functional and the U, and whose real carriers often hop as small polarons."}}, "run_times": {"this_property": ["r²SCAN+U single point with band energies, 9 runs (32 atoms, 144 k-points, spin-polarised): from 54 s (bands at 2 k-points) to 2.8 min (bands at 258 k-points) on 16 vCPUs (AMD EPYC), summing to 18 min.", "BoltzTraP2, band interpolation and Boltzmann transport (32 atoms, 24 bands, 805 irreducible k-points): 43 s on 4 vCPUs (AMD EPYC).", "Together these used 4.8 vCPU-hours."]}}